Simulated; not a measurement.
{"film": "amorphous InGaZnO₄", "defect": "two H in an oxygen vacancy", "method": "Plane-wave PAW DFT in VASP 6.6.1, with the potentials In_d, Ga_d_GW, Zn, O and H, at 450 eV, in a periodic amorphous cell of about 72 metal atoms, made self-consistent at the one k-point (¼, ¼, ¼). Each run begins with a rough one in PBEsol, which in a charged cell gives a BRMIX warning, as it starts from neutral atoms. Every run is a single point at a structure that r²SCAN relaxed in our DFT code, in a cell that a learned potential had quenched. A defect's structure is a minimum from a search about one site. It needn't be the lowest there, nor its charge the stable one. The cell has one defect for about 100 O, and a uniform background cancels any charge. Its O are matched to the perfect film's by the least movement, which also names any vacant site, and a distance from the defect is from the nearest of that site and its H. r²SCAN and LAK are meta-GGAs, and HSE06 is a screened hybrid. A quadrupole coupling, as NMR sees it, is C_Q = eQV_zz/h, where V_zz is the largest principal value in size of the electric field gradient at the nucleus, with the atoms at rest and no spin. η is that tensor's asymmetry, from 0 to 1, and near 1 the sign of C_Q means little. Q is 2.85783 for ²H, −25.58 for ¹⁷O, 772 for ¹¹⁵In, 107 for ⁷¹Ga and 122 for ⁶⁷Zn, in mb (Pyykkö, Mol. Phys. 116, 1328, 2018), the last good to 8%. The cores are frozen, so their polarisation is left out. The atoms described are any H, any hydroxyl's O, the nearest metal to any H on metal and, where electrons are trapped, the nearby metal or pair of metals whose spheres gain most s electrons in r²SCAN. Beside an H, those must also match the metals that hold the electrons in our DFT code. If that leaves no O or no metal, the most changed one is added, which is that within 4 Å whose 1s level the defect moves most, up or down. In, Ga and Zn count as bonded to O within 2.65, 2.35 and 2.5 Å, and to H within 2.45, 2.2 and 2.25, and H to O within 1.3.", "film's_making": "The film is modelled by 8 cubic, periodic and stoichiometric cells of 168 atoms, with no surface and no hydrogen of their own. A learned potential cooled each from a melt, at 10 K/ps from 1,900 to 700 K, at no pressure. r²SCAN relaxed the cells to zero pressure, though a cube keeps a shear stress of about 1 GPa, and aged them: it put a vacancy (neutral, and +2) or a proton at each O, or a hydride beside each metal atom, relaxed, undid that and relaxed again, and kept any form that was over 0.04 eV lower with no O–O or metal–metal bond. A wider search can still find lower ones. A sputtered or ALD film isn't made so, and its structure may differ.", "known_errors": "Against PySCF's r²SCAN with all electrons in 11 small molecules, the gradients at In, Ga and Zn were on average 10 to 12% too small with the usual potentials, and 2 to 4% with semicore ones, which free the next s and p shells. With either they were about 4% too small at O, and 3% too large at H. In four cells of amorphous InGaZnO₄, semicore potentials raised In's by 10%, Ga's by 9% and Zn's by 4%. No value here is corrected for that. In five defects' cells with the usual potentials, a cutoff of 600 eV or four k-points moved an element's in r²SCAN by under 1% on average. No larger cell was tried, and no second code has repeated a film.", "lab_check": "Against seven measured couplings of Zn, Ga and O in crystalline oxides and hydroxides, r²SCAN's median miss was 20%, which misses our bar of 15%, LAK's 20% and HSE06's 18%. r²SCAN's were 20 to 26% too small at three Ga, 43% at the one Zn, and up to 17% too large at three O. With semicore potentials, which we tried afterwards, its median miss was 18%. We found none at In or H, or in a film.", "series": "Quadrupole couplings: pairs of H in oxygen vacancies in amorphous InGaZnO₄", "cell": {"name": "cell 8, site 155", "atoms_with_no_defect": "In24 Ga24 Zn24 O96", "side_Å": 12.92, "film's_density_g/cm³": 5.84}, "charge": "+2", "hydrogen_is": "one H on metal and a hydroxyl", "metals_about_the_vacant_site_in_the_perfect_film": "In3Zn", "atoms_within_4_Å_of_the_defect_or_described_below,_by_their_numbers_in_this_cell,_xyz_in_Å": "the vacant site: -0.42 -0.04 0.35; H 167: 0.00 0.00 0.00; H 168: 3.59 -0.86 -0.71; O 106: 2.81 -0.28 -0.75; In 23: 1.03 -1.41 0.37; In 21: -1.06 0.87 -1.70; O 73: 5.53 -1.64 0.14; In 8: -2.55 -1.15 0.34; Zn 65: -1.10 0.46 2.63; Ga 30: 2.45 0.63 -2.43; O 112: 0.67 -0.47 2.67; O 160: -0.99 -2.60 0.19; Zn 52: 4.16 -2.95 0.85; Ga 33: 5.90 0.21 0.11; O 115: -2.81 0.92 -0.52; O 118: -1.77 -1.17 -1.77; O 95: 4.06 -3.60 -1.02; Zn 70: 5.71 -2.45 -1.65; Zn 68: 3.01 1.70 0.32; O 150: -0.53 2.69 -0.70; O 154: 2.36 -2.50 1.37; O 124: 6.01 0.37 -1.80; O 96: -1.63 2.17 1.94; O 155: 0.66 0.45 -2.88; Zn 67: 0.05 2.82 1.23; O 144: 4.82 1.44 0.85; O 102: 1.19 -2.60 -1.55; O 93: 2.75 -1.07 -3.69; O 108: -2.77 -0.58 2.33; In 0: 2.89 -3.07 -2.86; O 89: 1.79 1.99 1.81; Ga 31: -0.68 -2.72 -1.86; O 86: 2.26 2.19 -1.35; O 75: 4.89 -2.77 -3.40; Zn 69: -2.75 2.81 0.27; Ga 41: 1.92 0.84 3.23; Ga 46: 0.88 3.39 -1.68; O 166: 3.38 1.51 -3.80", "nuclei": [{"nucleus": "²H of atom 167", "is": "an H on metal", "neighbours_(and_how_many_O_each_metal_has)": "In at 1.79 Å (5 O), In at 2.18 Å (5 O); nearest O at 2.76 and 2.79 Å", "C_Q_MHz": {"r²SCAN": 0.057, "LAK": 0.059, "HSE06": 0.058}, "η": {"r²SCAN": 0.08, "LAK": 0.08, "HSE06": 0.09}}, {"nucleus": "²H of atom 168", "is": "a hydroxyl's H", "neighbours_(and_how_many_O_each_metal_has)": "nearest O at 0.969 and 2.27 Å; its O has Ga at 1.94 Å (5 O), Zn at 2.25 Å (5 O), In at 2.39 Å (5 O)", "C_Q_MHz": {"r²SCAN": 0.291, "LAK": 0.292, "HSE06": 0.292}, "η": {"r²SCAN": 0.03, "LAK": 0.03, "HSE06": 0.03}}, {"nucleus": "¹⁷O of atom 106", "is": "a hydroxyl's O", "neighbours_(and_how_many_O_each_metal_has)": "Ga at 1.94 Å (5 O), Zn at 2.25 Å (5 O), In at 2.39 Å (5 O); H at 0.969 Å", "from_the_defect_Å": 0.97, "in_the_perfect_film": "Ga at 1.86 Å (5 O), Zn at 2.02 Å (4 O), In at 2.13 Å (4 O)", "moved_from_there_Å": 0.11, "in_the_perfect_film_in_r²SCAN": {"C_Q_MHz": -4.22, "η": 0.62}, "C_Q_MHz": {"r²SCAN": -6.53, "LAK": -6.74, "HSE06": -6.56}, "η": {"r²SCAN": 0.79, "LAK": 0.75, "HSE06": 0.79}}, {"nucleus": "¹¹⁵In of atom 23", "is": "the nearest metal to an H on metal", "neighbours": "O at 1.98, 2.26, 2.35, 2.39 and 2.51 Å; H at 1.79 Å; nearest metal Ga at 3.10 Å", "from_the_defect_Å": 1.79, "in_the_perfect_film": "O at 2.00, 2.06, 2.13 and 2.22 Å; nearest metal Ga at 3.20 Å", "moved_from_there_Å": 0.23, "in_the_perfect_film_in_r²SCAN": {"C_Q_MHz": -340, "η": 0.55}, "C_Q_MHz": {"r²SCAN": -527, "LAK": -523, "HSE06": -554}, "η": {"r²SCAN": 0.28, "LAK": 0.28, "HSE06": 0.28}}], "other_atoms_within_4_Å": {"columns": "the atom (and its neighbours), its distance from the defect in Å, C_Q in MHz in the perfect film in r²SCAN, the same here in r²SCAN, LAK and HSE06, and η here in r²SCAN", "rows": ["In 21 (5 O and 1 H, was 6 O) 2.18 126 201 199 213 0.69", "O 73 (GaZn3) 2.26 -2.62 -2.61 -2.45 -2.73 0.40", "In 8 (5 O, was 6 O) 2.41 140 -127 -127 -136 0.85", "Zn 65 (4 O, was 5 O) 2.44 -14.7 21.9 22.3 22.3 0.76", "Ga 30 (5 O) 2.54 -19.4 9.2 9.3 9.6 0.69", "O 112 (In2GaZn, was InGaZn) 2.60 3.48 -2.47 -2.44 -2.53 0.95", "O 160 (In3Ga, was In2Ga) 2.62 2.89 2.45 2.31 2.62 0.23", "Zn 52 (4 O) 2.67 -15.2 14.8 15.1 15.6 0.97", "Ga 33 (4 O) 2.67 -16.3 18.4 18.7 19.2 0.56", "O 115 (In3Zn) 2.72 -1.91 1.47 1.43 1.55 0.68", "O 118 (In2Ga2) 2.75 2.43 1.84 1.78 1.93 0.67", "O 95 (InGaZn2) 2.80 3.13 3.24 3.13 3.33 0.62", "Zn 70 (4 O) 2.81 28.0 28.1 28.7 28.9 0.41", "Zn 68 (5 O, was 4 O) 2.81 18.7 30.3 30.9 30.9 0.59", "O 150 (InGaZn2) 2.83 3.81 4.09 3.79 4.28 0.29", "O 154 (In2Zn) 2.91 5.11 5.11 4.73 5.36 0.55", "O 124 (InGa2) 2.93 -4.28 -4.44 -4.19 -4.59 0.80", "O 96 (Zn4) 2.98 3.42 3.55 3.31 3.69 0.18", "O 155 (In2Ga2) 2.99 1.74 2.04 1.85 2.20 0.94", "Zn 67 (4 O) 3.03 -14.0 -15.1 -15.4 -15.8 0.67", "O 144 (Ga2Zn) 3.04 4.37 4.36 3.98 4.52 0.47", "O 102 (In2GaZn) 3.08 -2.94 -3.04 -2.89 -3.20 0.64", "O 93 (In3Ga) 3.10 -2.29 -1.92 -1.89 -1.97 0.33", "O 108 (In2Zn2) 3.12 3.76 4.04 3.74 4.28 0.69", "In 0 (6 O) 3.16 151 -140 -139 -149 0.68", "O 89 (GaZn3) 3.24 -2.44 -2.35 -2.24 -2.44 0.62", "Ga 31 (5 O) 3.37 -21.9 -22.6 -22.9 -23.3 0.30", "O 86 (Ga2Zn) 3.39 3.82 4.59 4.31 4.76 0.57", "O 75 (In2Zn2) 3.55 1.29 1.47 1.36 1.58 0.47", "Zn 69 (5 O) 3.69 30.7 30.7 31.5 31.2 0.65", "Ga 41 (4 O) 3.81 11.1 -13.8 -13.7 -14.2 0.51", "Ga 46 (4 O) 3.88 -9.1 -9.6 -9.4 -9.9 0.66", "O 166 (InGa2) 3.90 -3.53 -3.39 -3.32 -3.46 0.88"]}, "run_times": ["r²SCAN ground state, with core levels and field gradients, in VASP, 2 runs (168 to 169 atoms): 492 to 694 s each on 16 vCPUs (AMD EPYC).", "LAK ground state, with core levels and field gradients, in VASP (169 atoms): 505 s on 16 vCPUs (AMD EPYC).", "HSE06 ground state, with core levels and field gradients, in VASP (169 atoms): 3,914 s on 16 vCPUs (AMD EPYC)."]}